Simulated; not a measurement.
{"formula": "U2Np3O10", "space_group": "P-1", "property": "effective masses", "method": {"name": "r²SCAN+U without spin–orbit coupling or phonons, as the bare bands' conductivity masses, averaged over each edge's carriers at 300 K", "program": "The DFT code and BoltzTraP2 26.3.1"}, "notes": ["A carrier's mass is the harmonic mean over directions.", "The distance to the next band is the least at one k-point, among the states within 0.1 eV of the edge.", "A density-of-states mass is that of one band with both spins which would hold as many carriers.", "The moments are held in their order, which a real crystal may have lost at 300 K. Another order, even of nearly the same energy, can halve or double a heavy mass.", "These masses can depend strongly on the U, and with the same U two codes differed by a quarter in one of our tests. Real carriers in such a crystal may hop as small polarons, which are left out.", "In reality an actinide's 5f bands are much changed by spin–orbit coupling and by correlation, which are left out, so the figures for any edge that is made of them are only a rough guide.", "Coordinates of k are in the reciprocal axes of the conventional cell.", "The remaining notes are on the crystal's structure and ground state.", "A partly filled 5f shell has several states in r²SCAN, and a calculation can end in one that is up to 0.1 eV per atom above the lowest, with another gap and another ranking of the magnetic orders. An order of the 5f electrons can distort a crystal far more here than it really does: in our tests it strained a cubic one by 3.5%.", "The ground state's moments on uranium and neptunium are the spins alone, without the orbital moments that spin–orbit coupling brings. The real moments on uranium and neptunium, and their order, may be quite different, or they may vanish.", "An order of f orbitals can distort a crystal far more here than it really does.", "r²SCAN puts the filled 5f levels of neptunium too high and the empty ones too low, so the real gap may be much wider than r²SCAN's, as it was by 1.5 to 2 eV in our tests of three dioxides.", "r²SCAN+U can choose the wrong magnetic order, or give one to a crystal that really has none."], "caution": "Some of these results are doubtful; see the notes after them.", "values": {"electron_mass_mₑ": 5.6, "electron_masses_by_direction_mₑ": {"at 22° from [1−10]": 3.1, "at 4° from [011]": 6.1, "at 18° from [10−1]": 18}, "electron_density_of_states_mass_mₑ": 5.1, "effective_density_of_conduction_states_at_300_K_per_cm3": 2.9e+20, "conduction_bottom_at": "zone-boundary point k = (0.5, 0.5, 0)", "distance_to_the_next_conduction_band_of_its_spin_eV": 0.0, "distance_to_the_conduction_bottom_of_the_other_spin_eV": 0.85, "hole_mass_mₑ": 10, "hole_masses_by_direction_mₑ": {"at 23° from a": 8.0, "at 15° from [1−11]": 11, "at 18° from [1−1−1]": 14}, "hole_density_of_states_mass_mₑ": 4.6, "effective_density_of_valence_states_at_300_K_per_cm3": 2.5e+20, "valence_top_at": "zone-boundary point k = (0, 0.5, 0.5)", "distance_to_the_next_valence_band_of_its_spin_eV": 0.01, "distance_to_the_valence_top_of_the_other_spin_eV": 2.54}, "structure": {"cell": {"a": 5.444, "b": 6.651, "c": 6.687, "alpha": 80.55, "beta": 66.07, "gamma": 66.17}, "sites": [["U", "2i", 0.4017, 0.3986, 0.8003], ["Np", "1a", 0, 0, 0], ["Np", "2i", 0.2011, 0.2003, 0.3996], ["O", "2i", 0.0703, 0.3051, 0.1018], ["O", "2i", 0.1452, 0.911, 0.2971], ["O", "2i", 0.2497, 0.5078, 0.4906], ["O", "2i", 0.3484, 0.1043, 0.6987], ["O", "2i", 0.4255, 0.7016, 0.9019]], "relaxed_in": "r²SCAN+U (U = 1 eV on uranium)", "starting_structure": "a guess, made by putting other elements into another crystal's structure, and relaxing or resizing it with learned potentials"}, "ground_state": {"method": "r²SCAN+U", "program": "dft", "energy_above_hull_meV_per_atom": 0, "magnetic_order": "ferromagnetic", "kind_of_order_is_decided_in_this_method": false}, "notes_on_the_results": {"notes": ["The gap of these bands, 0.55 eV, is well under HSE06's, 1.83, so their edges may be other states than the real ones, or have other shapes.", "The remaining notes are on the crystal's structure and ground state.", "The crystal's relaxation began in space group C2/m with 15 atoms in the primitive cell, and didn't keep that symmetry.", "The magnetic order is undecided, since an order that lay near or below parallel spins in rougher runs has no final run on this structure."], "on_the_method": {"known_error": "We have no test on magnets or on bands as narrow as its electrons' and holes', whose masses depend strongly on the functional and the U, and whose real carriers often hop as small polarons."}}, "run_times": {"this_property": ["r²SCAN+U single point with band energies, 5 runs (15 atoms, 210 k-points, spin-polarised): from 4.0 min (bands at 320 k-points) to 6.3 min (bands at 146 k-points) on 16 vCPUs (Intel Xeon), summing to 26 min.", "BoltzTraP2, band interpolation and Boltzmann transport (15 atoms, 10 bands, 507 irreducible k-points): 11 s on 4 vCPUs (AMD EPYC).", "Together these used 7.0 vCPU-hours."]}}